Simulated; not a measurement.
{"formula": "FeCl2", "space_group": "R-3m", "property": "relaxed structure and ground state", "method": {"name": "BLYP", "program": "dft", "in_general": "The crystal is relaxed with density functional theory in a plane-wave PAW code, using BLYP, a GGA functional, with spin. DFT starts from a learned potential's guess (PET-MAD or PET-OMat) where that lies near the starting structure, and from the starting structure too where the guess goes far. A few collinear magnetic orders are tried wherever a moment survives, and the relaxation keeps the starting symmetry unless such an order lowers it. All this is at 0 K, for perfectly ordered crystals, without zero-point energy, spin–orbit coupling, a Hubbard U or long-range dispersion forces.", "caveats": ["The ground state's runs didn't search the filling of the open d or f shell, so a state of lower energy, perhaps with a gap, may have been missed."]}, "caution": "Some of these results are doubtful; see the notes after them.", "values": {"volume_Å3_per_atom": 39.69, "density_g_per_cm3": 1.77, "formation_energy_eV_per_atom": -0.804, "band_gap_eV": 0.0, "magnetic_order": "ferromagnetic", "net_spin_moment_μB_per_formula_unit": 4.0, "largest_atomic_spin_moment_μB": 3.5}, "structure": {"cell": {"a": 3.638, "c": 31.166}, "sites": [["Fe", "3a", 0, 0, 0], ["Cl", "6c", 0, 0, 0.2888]], "relaxed_in": "BLYP", "starting_structure": "a calculated one from the Materials Project", "before_relaxation": {"space_group": "R-3m", "cell": {"a": 3.526, "c": 18.275}, "sites": [["Fe", "3a", 0, 0, 0], ["Cl", "6c", 0, 0, 0.2579]]}}, "notes_on_the_results": {"notes": ["Relaxed FeCl₂: space group R-3m, 3 atoms in the primitive cell, 39.69 Å³ per atom, 1.77 g/cm³", "Neighbours: Fe has 6 Cl at 2.52 Å [FeCl₆ octahedron]. Cl has 3 Fe at 2.52 Å. The shortest Fe–Fe distance is 3.64 Å.", "The strongest bonds, judged by their lengths, form layers, and the shortest contact between those is Cl–Cl at 7.89 Å.", "DFT ends in this structure from a learned potential's guess, which lay near the starting structure.", "Formation energy: −0.804 eV per atom, from ferromagnetic bcc Fe (space group Im-3m) and Cl₂ molecules.", "Magnetism: undecided, since the lowest states are too close to rank with confidence. One has opposed spins and no net moment, and the results here are for another, which is ferromagnetic, with a net moment of 4.00 μB per formula unit (μ₀M = 0.392 T). The moments within atomic spheres, whose radii are about 0.4 of each atom's shortest bond and so grow with it, are Fe 3.50, Cl 0.16 μB.", "This is the lowest state found from 15 collinear starts. On the structure relaxed from parallel spins, rougher runs with fewer k-points give the states these energies in meV per Fe, by the share of Fe–Fe pairs that are opposed: parallel, 0; none at 3.64 Å, none at 6.30 Å and all at 10.60 Å, 0.0; 1/3 at 3.64 Å, 2/3 at 6.30 Å and 1/6 at 10.60 Å, +35; 2/3 at 3.64 Å, 2/3 at 6.30 Å and 1/3 at 10.60 Å, +59. With each relaxed and with the full k-points, the best other state lies within 0.1 meV per Fe of it. The list leaves out further states, from +65 up.", "The Fe ions lie on a symmetry axis with their d level partly filled. Uniform strains that split it led to no clearly lower state, but no run started from a Jahn–Teller distortion that alternates from ion to ion. So BLYP could have missed a gap that needs such a distortion, or an order of the orbitals or charges.", "Band gap (BLYP): none, so it is a metal. The density of states at the Fermi level, averaged over about 0.1 eV, is 0.95 per eV per atom. Its spin polarisation is 100%, in favour of the minority spin. It is a half-metal: the majority spin has a gap of 4.23 eV, with the Fermi level 1.06 eV above the gap's lower edge."], "on_the_method": {"caveats": ["Its layers, chains or molecules are all but unbound in this functional, so its volume probably depends on where the relaxation stopped."]}}, "run_times": {"this_calculation": ["BLYP single point, 22 runs: from 2 s (3 atoms, 196 k-points, spin-polarised) to 34 s (6 atoms, 72 k-points, spin-polarised, light settings) on 4 vCPUs, summing to 3.5 min.", "BLYP relaxation, unconverged (3 atoms, 578 k-points, spin-polarised, 30 steps): 6.4 min on 4 vCPUs (Intel Xeon).", "BLYP relaxation (3 atoms, 432 k-points, spin-polarised, 2 steps): 18 s on 4 vCPUs (Intel Xeon).", "BLYP relaxation, 5 runs (spin-polarised): from 15 s (3 atoms, 2,000 k-points, 3 steps) to 3.3 min (12 atoms, 784 k-points, 2 steps) on 16 vCPUs, summing to 7.7 min.", "BLYP single point with band energies (3 atoms, 3,136 k-points, bands at 208 k-points, spin-polarised): 8 s on 16 vCPUs (AMD EPYC).", "BLYP single point with band energies (3 atoms, 3,136 k-points, bands at 19 k-points, spin-polarised): 21 s on 4 vCPUs (AMD EPYC).", "Together these used 2.8 vCPU-hours."]}}